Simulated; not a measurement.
{"formula": "Ag2VO(P2O7)", "space_group": "P2_1/c", "property": "electronic permittivity and Born charges", "method": {"name": "HSE06 perturbation theory, with the ions held, on the structure from r²SCAN+U (U = 1 eV on V), in its magnetic order and averaged over that order's domains", "program": "dft", "known_error": "In our tests of HSE06 on 15 magnetic insulators, beside four in which it gave no value or didn't finish, the electronic permittivity was typically 6% from the measured one, and no crystal's mean error was much over 10%, except in two compounds of Eu, whose values were 20 and 51% too high."}, "notes": ["The indices and the reflectance, at normal incidence, hold well below the gap and above the vibrations, and the polarisability is by Clausius and Mossotti's relation. A single permittivity is a mean over directions, and the single index and the reflectance follow from the mean electronic permittivity. The principal indices are listed lowest first, and the birefringence is their spread.", "Tensors have x along a and y in the plane of a and b, and a Born tensor is that of the atom at its site's listed position, with a row for each direction of the field. An element's sites are numbered in the structure's order.", "The structure's stability wasn't tested in HSE06.", "The remaining notes are on the crystal's structure and ground state.", "r²SCAN+U can choose the wrong magnetic order, or give one to a crystal that really has none.", "A U can give moments to a compound with one d electron that really has none, as it does the metal SrVO₃, and VO₂, whose ions really pair."], "caution": "The crystal's structure or ground state is in some doubt; see the notes after the results.", "structure": {"cell": {"a": 7.669, "b": 13.746, "c": 6.278, "beta": 99.32}, "sites": [["Ag", "4e", 0.0323, 0.1448, 0.4246], ["Ag", "4e", 0.45, 0.2096, 0.3507], ["V", "4e", 0.2752, 0.5776, 0.7341], ["P", "4e", 0.1381, 0.1265, 0.965], ["P", "4e", 0.328, 0.5209, 0.2509], ["O", "4e", 0.0366, 0.6405, 0.6873], ["O", "4e", 0.1307, 0.0531, 0.1436], ["O", "4e", 0.2157, 0.2235, 0.0487], ["O", "4e", 0.2175, 0.5415, 0.0301], ["O", "4e", 0.2781, 0.5911, 0.4179], ["O", "4e", 0.2766, 0.0866, 0.8161], ["O", "4e", 0.3954, 0.6728, 0.8174], ["O", "4e", 0.4759, 0.0195, 0.2589]], "relaxed_in": "r²SCAN+U (U = 1 eV on V)", "starting_structure": "a measured one from the Crystallography Open Database"}, "values": {"electronic_permittivity": 3.34, "refractive_index": 1.83, "principal_refractive_indices": [1.797, 1.833, 1.854], "birefringence": 0.057, "reflectance_below_the_gap": 0.086, "electronic_polarisability_Å3_per_formula_unit": 17.1, "electronic_permittivity_tensor": [[3.31, 0, 0.1], [0, 3.36, 0], [0.1, 0, 3.36]], "born_charges_e": [{"site": "Ag1", "mean": 1.38, "tensor": [[1.32, 0.24, -0.14], [0.25, 1.43, 0.13], [-0.08, 0.19, 1.39]]}, {"site": "Ag2", "mean": 1.34, "tensor": [[1.29, -0.07, 0.09], [-0.05, 1.38, -0.1], [0.13, 0.04, 1.34]]}, {"site": "V", "mean": 4.22, "tensor": [[4.35, -0.09, 0.18], [0.48, 4.04, 0.63], [0.25, 0.26, 4.27]]}, {"site": "P1", "mean": 3.89, "tensor": [[3.82, 0.02, 0.71], [0.04, 3.99, 0.19], [0.12, -0.13, 3.86]]}, {"site": "P2", "mean": 3.9, "tensor": [[3.91, 0.37, -0.23], [-0.37, 3.38, -0.23], [-0.13, -0.05, 4.41]]}, {"site": "O1", "mean": -1.97, "tensor": [[-2.95, 0.5, -0.98], [0.23, -1.23, -0.05], [-0.79, 0.08, -1.73]]}, {"site": "O2", "mean": -1.92, "tensor": [[-1.4, 0.36, -0.06], [0.32, -2.4, 0.56], [0.04, 0.71, -1.97]]}, {"site": "O3", "mean": -1.81, "tensor": [[-1.62, -0.33, -0.33], [-0.42, -2.3, -0.19], [-0.26, -0.15, -1.51]]}, {"site": "O4", "mean": -1.92, "tensor": [[-1.51, 0.09, 0.07], [0.15, -1.2, 0.58], [-0.17, 0.43, -3.07]]}, {"site": "O5", "mean": -1.84, "tensor": [[-1.26, 0.21, 0.39], [0.28, -1.31, -0.57], [0.6, -0.43, -2.95]]}, {"site": "O6", "mean": -1.87, "tensor": [[-1.82, 0.85, 0.6], [0.75, -2.15, -0.59], [0.63, -0.57, -1.65]]}, {"site": "O7", "mean": -1.59, "tensor": [[-1.36, -0.77, -0.27], [-0.98, -2.14, -0.49], [-0.36, -0.44, -1.25]]}, {"site": "O8", "mean": -1.81, "tensor": [[-2.78, -0.5, -0.02], [-0.72, -1.5, -0.1], [0.02, -0.15, -1.14]]}]}, "ground_state": {"method": "r²SCAN+U", "program": "dft", "energy_above_hull_meV_per_atom": 0, "magnetic_order": "ferrimagnetic", "kind_of_order_is_decided_in_this_method": false}, "notes_on_the_results": {"notes": ["The remaining notes are on the crystal's structure and ground state.", "The magnetic order is undecided, since the lowest states are too close to rank with confidence.", "The gap depends on the order: in r²SCAN+U and on the same k-points, another state, with opposed spins and no net moment, has a gap that is 0.18 eV wider."]}, "run_times": {"this_property": ["HSE06 single point (52 atoms, 8 k-points, spin-polarised): 22 min on 16 vCPUs (Intel Xeon).", "HSE06 DFPT permittivity and Born charges with their ground state (52 atoms, 8 k-points, further k-points of its own for the field's response, spin-polarised): 22 min on 32 vCPUs (AMD EPYC).", "Together these used 18 vCPU-hours."]}}